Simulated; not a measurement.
{"title": "Br₂ breaking the Ge–Ge back bond of (*Ge)₃GeBr, on Ge(111), with one H on each top Ge atom", "sort": "cleavage of a back bond", "process": "chemical etching, by neutral molecules or atoms in a vacuum, with no ions, light or solvent", "equation": "(*Ge)₃GeBr + Br₂(g) → (*Ge)₂GeBr₂ + *GeBr", "notation": "A star marks an atom that is bound to the rest of the solid, a dot a dangling bond, and (g) one molecule or atom in the gas.", "surface": "Ge(111), with one H on each top Ge atom. On the reacting Ge atom, Br took the place of H.", "molecules": ["Br₂, bromine"], "series": [{"series": "A molecule breaks one of a surface atom's bonds (the proton's relay: none; the surface: Ge(111), with one H on each top Ge atom; the site: 1; the bond: to *Ge (a back bond); the atom's end groups: Br; the atom's bonds to the solid: 3)", "what_changes": "the etchant", "here": "Br₂"}, {"series": "A molecule breaks one of a surface atom's bonds (the etchant: Br₂; the proton's relay: none; the surface: Ge(111), with one H on each top Ge atom; the site: 1; the bond: to *Ge (a back bond); the atom's bonds to the solid: 3)", "what_changes": "the atom's end groups", "here": "Br"}, {"series": "A molecule breaks one of a surface atom's bonds (the etchant: Br₂; the proton's relay: none; the atom's end groups: Br; the atom's bonds to the solid: 3; the kind of bond: one to the solid)", "what_changes": "the surface and its site, and where an atom has unlike bonds the one that breaks", "here": "Ge(111), with one H on each top Ge atom; site 1; (*Ge)₃GeBr; bond to *Ge (a back bond)"}, {"series": "A molecule breaks one of a surface atom's bonds (the etchant: Br₂; the proton's relay: none; the surface: Ge(111), with one H on each top Ge atom; the site: 1; the atom's end groups at first: Br; the kind of bond: one to the solid; the earlier steps' gas: HBr)", "what_changes": "the number of earlier steps on that atom", "here": "0, (*Ge)₃GeBr, bond to *Ge (a back bond)"}, {"series": "A molecule breaks one of a surface atom's bonds (the etchant: X₂; the proton's relay: none; the surface: Ge(111), with one H on each top Ge atom; the site: 1; the bond: to *Ge (a back bond); the atom's end groups: X; the atom's bonds to the solid: 3)", "what_changes": "the halogen X", "here": "Br"}], "method": {"slab": "The slab was cut from the bulk crystal, with 3 bilayers and an H-capped back. The lowest bilayer and its H are held. For this record DFT relaxed all but the 27 held atoms of the slab's 72 (Ge₅₄H₁₇Br), in a periodic cell of 12.00 by 12.00 Å at 120° (1.25 nm²) that is 25 Å high.", "dft": "Plane-wave PAW DFT, with a cutoff of 510 eV (around which the plane waves fade out), a 2×2 mesh of k-points shifted from Γ by 0.5 and 0.5 of a step, Gaussian smearing of 0.01 eV and a dipole correction. Each gas is one molecule in a box, at the same cutoff. Structures were converged on r²SCAN+rVV10's own forces, to 0.03 eV/Å unless a doubt says otherwise, by our optimiser, in which a learned potential only chooses the next point. Each energy is then a single point with a search for lower electronic states, magnetic ones included. The values in HSE06-D3(BJ), rev-vdW-DF2 and RPBE are such single points on r²SCAN+rVV10's structures, and not those methods' own minima or saddles. RPBE has no dispersion term, so can put a state that dispersion binds, as it does a large adsorbed molecule, far too high.", "search": "Paths were searched with the potential PET-MAD (PET-MAD-S 1.6, learned from r²SCAN without spin), with D3(BJ) added. From 3 choices of reacting atoms it relaxed 80 poses with the bonds half made, tried to climb from 8 of them to saddles, and drove the bonds from 26 other starts, and found 0 paths. A path, or another reaction altogether, may exist. Beside those counts, a second search from 27 new starts, with another learned potential, offered DFT no further path. Paths that begin after some other reaction were refused. Products with no other broken bond were also sought from every side of the bond. A further try sought open lines along which to lead the etchant to the bond, but none looked promising in PET-MAD, so DFT followed none.", "zero_point_terms": "They are harmonic, from the vibrations of 12 atoms at and around the reacting bonds, with all the others held.", "warnings": "The optimiser's points go through the program's interface for dynamics, which can warn of a trajectory's energy whenever the search jumps to an unrelated structure. A real change of electronic state at a given structure shows against its single point, and is then listed as a doubt."}, "known_errors": ["Where 17 saddles from the same search were set against experiments, mostly for small molecules on silicon and metals, r²SCAN+rVV10's energy from the gas was off by 0.38 eV on average (70% of their mean size), and too low in 16. Against seven measured activation energies of eliminations from silanes, halodisilanes and germanes in the gas, r²SCAN+rVV10 with zero-point terms was off by 0.18 eV on average (8%), and missed our mark on the changes between like reactions (0.28 eV off, or about 100% of their mean size). On those molecules ωB97M-V (7%) and CCSD(T) (5%) met our marks. The highest step of one atom's removal didn't predict the measured activation energies of eight whole etches of Si and SiO₂, and missed our mark. Three of those, all by halogens or their atoms, had a stage for which no path to a stable product was found, and the other five were off by 0.8 eV on average (about 80%).", "In a random 44 steps with a whole barrier, a harder search from another seed moved that by a mean 0.04 eV (3%), and lowered no highest saddle by over 0.05 eV, but in two it found only a barrier 0.3 or 0.5 eV (5 or 48%) higher. Of eight with a partial or stray path, it lowered one by 1.05 eV (75% of those barriers' mean). Of 11 with no barrier, it gave a saddle in one. ", "Energies are electronic ones, extrapolated to no smearing, with no zero-point, thermal or entropy terms and no spin–orbit coupling. They hold for this slab and coverage, and the slab's size wasn't varied for this case."], "doubts": ["In this step both of the molecule's halves form new bonds. A step in which one atom is taken and the rest escapes as a radical wasn't searched, and may be easier.", "Some of these results are doubtful; see the notes after them."], "reacting_bonds": {"mechanism_searched": "The reacting Ge atom gains Br, and the Ge atom from which it parts gains Br.", "where_the_product's_search_began": "directly", "bonds_to_form": ["Ge46–Br73", "Ge39–Br74"], "bonds_to_break": ["Br73–Br74", "Ge46–Ge39"]}, "outcome": "No path for this step was found, so the barrier is unknown. The search ended thus: “The search with the potential found no path.” The product is the lowest that a separate search with the potential found, relaxed by DFT.", "values": [{"quantity": "barrier", "definition": "No path was found.", "eV": null}, {"quantity": "reaction energy, with further reactions", "definition": "The energy of the surface after the step less that of the reactants apart. It's negative where the step releases energy. It isn't that of the equation as written, since other bonds have changed too (in the surface after the step, Ge30–Ge39 parted).", "eV": {"r²SCAN+rVV10": 0.24, "HSE06-D3(BJ)": 0.28, "rev-vdW-DF2": 0.09, "RPBE": 0.83}, "agreement": "The slab's 3 methods with dispersion agree on the sign, and span 0.19 eV, or 79% of r²SCAN+rVV10's value. RPBE, without dispersion, has the same sign as r²SCAN+rVV10.", "zero_point_term_to_add_eV": {"r²SCAN+rVV10": 0.01}}], "states": {"about": "All of these are r²SCAN+rVV10's, unless a key names another method. An atom's number is its place in the cell, and a bonded neighbour is any atom within about 1.3 times the sum of the covalent radii, which at a saddle can be a mere contact. Energies count from the surface before the step, with any arriving gas far away. Stiff vibrations are the harmonic ones above 1300 cm⁻¹, of the atoms around the reacting bonds alone. Bader's charges are left out where their basins were doubtful, and on a slab with covalent bonds between like atoms, where their signs can mislead. Löwdin's are on another scale, and are too positive by the electrons that their orbitals miss, as their mean shows. A slab's gap and edges are those of the whole thin slab at its k-points, surface states and underside included, so they aren't the material's own. Those points omit Γ, so they can overstate even the slab's gap, and serve only to compare states. Where a molecule has no bound empty level, its LUMO is a state of its box. The dipole is the whole cell's, and is positive where its positive end is on top.", "in_order": [{"state": "the surface before the step", "is": "a minimum", "lengths_Å": {"Ge46–Ge39": 2.44}, "stiff_vibrations_per_cm": [2050, 2054], "bonded_neighbours_Å": {"Ge39": "Ge54 2.44, Ge48 2.44, Ge46 2.44, Ge30 2.44", "Ge46": "Br72 2.36, Ge40 2.44, Ge39 2.44, Ge37 2.44"}, "loewdin_charges_e": {"Ge39": 0.01, "Ge46": 0.24, "mean of all atoms": 0.03}, "gap_eV": {"r²SCAN+rVV10": 1.48, "HSE06-D3(BJ)": 1.82}, "band_edges_from_the_vacuum_eV": {"r²SCAN+rVV10": {"highest_filled": -4.98, "lowest_empty": -3.49}, "HSE06-D3(BJ)": {"highest_filled": -5.15, "lowest_empty": -3.33}}, "dipole_e_Å": -0.19}, {"state": "the arriving gas", "is": "a molecule of Br₂", "lengths_Å": {"Br73–Br74": 2.29}, "bonded_neighbours_Å": {"Br73": "Br74 2.29", "Br74": "Br73 2.29"}, "loewdin_charges_e": {"Br73": 0.03, "Br74": 0.03, "mean of all atoms": 0.03}, "homo_lumo_gap_eV": {"r²SCAN+rVV10": 2.65, "HSE06-D3(BJ)": 3.71}}, {"state": "the surface after the step", "is": "a minimum", "energy_eV": 0.24, "lengths_Å": {"Ge46–Br73": 2.5, "Ge39–Br74": 2.38, "Br73–Br74": 3.45, "Ge46–Ge39": 3.99}, "stiff_vibrations_per_cm": [2029, 2030], "bonded_neighbours_Å": {"Ge39": "Br74 2.38, Br73 2.45, Ge48 2.44, Ge54 2.44", "Ge46": "Br72 2.39, Br73 2.50, Ge37 2.46, Ge40 2.46", "Br73": "Ge39 2.45, Ge46 2.50", "Br74": "Ge39 2.38"}, "loewdin_charges_e": {"Ge39": 0.38, "Ge46": 0.38, "Br73": 0.03, "Br74": -0.23, "mean of all atoms": 0.03}, "gap_eV": {"r²SCAN+rVV10": 1.09, "HSE06-D3(BJ)": 1.47}, "band_edges_from_the_vacuum_eV": {"r²SCAN+rVV10": {"highest_filled": -4.92, "lowest_empty": -3.83}, "HSE06-D3(BJ)": {"highest_filled": -5.09, "lowest_empty": -3.62}}, "dipole_e_Å": -0.1, "other_bonds_since_the_reactants": "Ge39–Br73 formed, and Ge30–Ge39 parted"}]}, "structures": {"about": "Positions in Å of the reacting groups and the atoms that hold them, with the vacuum along +z. The minima and saddles are r²SCAN+rVV10's. The slab is periodic in its plane, so two bonded atoms may be printed a cell apart.", "the surface before the step": "Ge30 4.00 4.61 11.60; Ge37 1.98 8.09 14.05; Ge39 4.01 4.59 14.05; Ge40 6.03 8.09 14.05; Ge46 4.01 6.92 14.75; Ge48 6.01 3.46 14.85; Ge54 2.00 3.46 14.85; Br72 4.01 6.92 17.11", "the surface after the step": "Ge30 4.00 4.62 12.06; Ge37 1.91 8.13 14.06; Ge39 4.01 3.70 15.72; Ge40 6.10 8.12 14.06; Ge46 4.00 7.66 15.26; Ge48 6.30 3.25 15.02; Ge54 1.72 3.25 15.02; Br72 4.00 9.02 17.23; Br73 4.00 5.82 16.95; Br74 4.01 2.46 17.75"}, "notes_on_the_results": {"doubts": ["By the surface after the step, Ge30–Ge39 parted too. The equation doesn't show that, and the energies include it.", "In the surface after the step Br73 bridges Ge39 and Ge46, which the equation doesn't show."]}, "run_times": ["r²SCAN+rVV10 relaxation, with the learned potential PET-MAD choosing the steps, 9 runs (72 to 74 atoms): 45 to 441 s each on 16 vCPUs (AMD EPYC, AMD EPYC 9755, Intel Xeon).", "r²SCAN+rVV10 single point, with a search for lower electronic states, 9 runs (72 to 74 atoms): 125 to 496 s each on 16 vCPUs (AMD EPYC, Intel Xeon, Intel Xeon 6975P-C).", "search for the step's paths with the learned potential PET-MAD and D3(BJ), 2 runs (74 atoms): 566 to 3,369 s each on 16 vCPUs (AMD EPYC).", "starts for a second search with the learned potential PET-MAD and D3(BJ), 2 runs (74 atoms): 200 to 277 s each on 8 vCPUs (AMD EPYC).", "searches for saddles and their ends with a learned potential, and not DFT, 2 runs (74 atoms): 20 to 179 s each on one shared H100.", "search for the lowest product with the learned potential PET-MAD and D3(BJ), 2 runs (74 atoms): 161 to 183 s each on 16 vCPUs (AMD EPYC).", "r²SCAN+rVV10 relaxation of a molecule in the DFT code, with the learned potential PET-MAD choosing the steps (2 atoms): 9 s on 8 vCPUs (AMD EPYC).", "r²SCAN+rVV10 single point of a molecule in the DFT code, with a search for lower electronic states (2 atoms): 12 s on 8 vCPUs (AMD EPYC).", "rev-vdW-DF2 single point of a molecule in the DFT code, with a search for lower electronic states (2 atoms): 9 s on 8 vCPUs (AMD EPYC).", "RPBE single point of a molecule in the DFT code, with a search for lower electronic states (2 atoms): 5 s on 8 vCPUs (AMD EPYC).", "HSE06-D3(BJ) single point of a molecule in the DFT code, with a search for lower electronic states (2 atoms): 8 s on 8 vCPUs (AMD EPYC).", "rev-vdW-DF2 single point, with a search for lower electronic states, 5 runs (72 to 74 atoms): 106 to 294 s each on 16 vCPUs (AMD EPYC, AMD EPYC 9755, Intel Xeon).", "RPBE single point, with a search for lower electronic states, 5 runs (72 to 74 atoms): 57 to 291 s each on 16 vCPUs (AMD EPYC, AMD EPYC 9755, Intel Xeon).", "HSE06-D3(BJ) single point, with a search for lower electronic states, 4 runs (72 to 74 atoms): 20 to 25 s each on one H100.", "r²SCAN+rVV10 force constants by finite differences in the DFT code, 5 runs (72 to 74 atoms): 351 to 1,274 s each on 16 vCPUs (AMD EPYC, Intel Xeon).", "r²SCAN+rVV10 force constants by finite differences in the DFT code (2 atoms): 21 s on 8 vCPUs (AMD EPYC).", "single points on a second search's paths with the learned potential PET-MAD and D3(BJ) (74 atoms): 42 s on 4 vCPUs (Intel Xeon).", "r²SCAN+rVV10 search for saddles and their ends in the DFT code, with the learned potential PET-MAD choosing the steps (74 atoms): 17,276 s on 16 vCPUs (Intel Xeon).", "HSE06-D3(BJ) single point, with a search for lower electronic states (72 atoms): 988 s on 16 vCPUs (Intel Xeon).", "search for open lines to the bond with the learned potential PET-MAD and D3(BJ) (74 atoms): 391 s on 16 vCPUs (AMD EPYC).", "search for an intact product with the learned potential PET-MAD and D3(BJ) (74 atoms): 368 s on 16 vCPUs (AMD EPYC)."]}